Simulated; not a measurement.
{"material": "amorphous Y₀.₆Ge₀.₄O₁.₇ on 4H-SiC", "family": "amorphous insulators on GaN and silicon carbide", "design": {"channel": "4H-SiC", "host": "Y", "guest": "Ge", "share": 0.4, "nitrogen": 0}, "what": "one periodic stack of amorphous Y₀.₆Ge₀.₄O₁.₇ and 4H-SiC(0001), with two interfaces", "formula": "Y22C120Ge15H24O75Si120", "method": "Quenched from the melt with the learned potential PET-MAD, and partly relaxed in r²SCAN with the channel's inner planes held. The barriers use this stack's line-up, HSE06 edges for the channel, and dielectric-dependent PBE0 edges for the vibrating glass. The channel is two mirrored halves, whose backs are capped with hydrogen and face each other across a gap.", "check_against_measurements": {"summary": "Barriers for holes were compared with 18 photoemission values from three groups, mostly of simple oxides on GaN. A change of insulator within one group's values was 0.63 eV off, against 1.03 eV for predicting no change, but among the metal oxides alone it was hardly better than predicting no change. Barriers for electrons failed the same check (1.6 eV off, no better than no change), and oxynitrides, the interface's own dipole and the other properties are unchecked.", "properties": {"barrier for holes": {"bar": "missed, with an error in a change of 0.63 eV, where 0.5 was allowed and predicting no change gives 1.03", "least_change_taken_as_resolved": "0.65 eV"}}, "failed": {"barrier for electrons": "an error in a change of 1.63 eV, against a bar of 0.50 and 1.60 for predicting no change"}}, "known_limit": "Against 12 measured cases on GaN and SiC, ten of this method's conduction edges were within about 0.8 eV, as often high as low. MgO's was about 3 eV too low, and that of an oxide of Al and Ti 1.5 eV too high. So a change in the barrier for electrons between insulators was no better than predicting none.", "caveats": ["By our own rule, a cell is partly crystallised if its cations' strongest Bragg peak is over half a perfect crystal's. Glassy ones have 0.15 to 0.4 of it, and some lie between.", "The hybrid's gaps of these glasses can miss those of real films by about 2 eV either way. Silica's is 9.9 eV against a measured 8.9 (Afanas'ev and Stesmans, 2000), and MgO's barriers on GaN are 2.3 eV for holes and 0.1 for electrons, against a measured 1.2 and 2.8 (Supardan and colleagues, 2019)."], "quench_ps": 13.8, "partly_crystallised": false, "strongest_bragg_peak_of_the_cations": 0.18, "barriers_ev": {"electrons": -0.171, "holes": 2.788}, "r2scan_gap_at_one_k_point_ev": 2.462, "largest_force_left_ev_angstrom": 0.126, "structure_from_learned_potential": {"lattice_angstrom": [[9.228, 5.328, 0.0], [-9.228, 5.328, 0.0], [0.0, 0.0, 45.451]], "sites_fractional": [["Si", 0.9994, 0.5094, 0.603], ["Si", 0.1686, 0.8362, 0.6043], ["Si", 0.0087, 0.007, 0.6041], ["Si", 0.1713, 0.3356, 0.6022], ["Si", 0.3307, 0.6661, 0.6038], ["Si", 0.34, 0.1695, 0.6016], ["Si", 0.5013, 0.5047, 0.6018], ["Si", 0.6711, 0.8407, 0.6036], ["Si", 0.5018, 0.9991, 0.6039], ["Si", 0.6669, 0.3411, 0.6037], ["Si", 0.8293, 0.6688, 0.6032], ["Si", 0.8383, 0.1778, 0.6043], ["C", 0.1685, 0.6709, 0.5892], ["C", 0.3362, 0.0003, 0.5893], ["C", 0.1716, 0.1695, 0.5888], ["C", 0.3347, 0.5034, 0.5889], ["C", 0.5005, 0.8331, 0.59], ["C", 0.5026, 0.3384, 0.5883], ["C", 0.6675, 0.6727, 0.589], ["C", 0.8391, 0.0076, 0.5905], ["C", 0.6672, 0.1714, 0.5908], ["C", 0.8319, 0.5042, 0.5891], ["C", 0.9998, 0.8354, 0.5904], ["C", 0.0043, 0.3412, 0.5897], ["Si", 0.1672, 0.6675, 0.5478], ["Si", 0.3337, 0.9995, 0.5478], ["Si", 0.1671, 0.1668, 0.5474], ["Si", 0.3334, 0.5007, 0.5475], ["Si", 0.4997, 0.833, 0.548], ["Si", 0.5007, 0.3342, 0.5472], ["Si", 0.6671, 0.668, 0.5475], ["Si", 0.8345, 0.0014, 0.5483], ["Si", 0.6666, 0.1676, 0.5483], ["Si", 0.8328, 0.5005, 0.5476], ["Si", 0.9997, 0.8336, 0.5482], ["Si", 0.0005, 0.3346, 0.5479], ["C", 0.1667, 0.5, 0.5338], ["C", 0.3333, 0.8333, 0.5338], ["C", 0.1667, 1.0, 0.5338], ["C", 0.3333, 0.3333, 0.5338], ["C", 0.5, 0.6667, 0.5338], ["C", 0.5, 0.1667, 0.5338], ["C", 0.6667, 0.5, 0.5338], ["C", 0.8333, 0.8333, 0.5338], ["C", 0.6667, 1.0, 0.5338], ["C", 0.8333, 0.3333, 0.5338], ["C", 0.0, 0.6667, 0.5338], ["C", 0.0, 0.1667, 0.5338], ["Si", 0.1667, 0.5, 0.4921], ["Si", 0.3333, 0.8333, 0.4921], ["Si", 0.1667, 1.0, 0.4921], ["Si", 0.3333, 0.3333, 0.4921], ["Si", 0.5, 0.6667, 0.4921], ["Si", 0.5, 0.1667, 0.4921], ["Si", 0.6667, 0.5, 0.4921], ["Si", 0.8333, 0.8333, 0.4921], ["Si", 0.6667, 1.0, 0.4921], ["Si", 0.8333, 0.3333, 0.4921], ["Si", 0.0, 0.6667, 0.4921], ["Si", 0.0, 0.1667, 0.4921], ["C", 0.1667, 0.6667, 0.4783], ["C", 0.3333, 0.0, 0.4783], ["C", 0.1667, 0.1667, 0.4783], ["C", 0.3333, 0.5, 0.4783], ["C", 0.5, 0.8333, 0.4783], ["C", 0.5, 0.3333, 0.4783], ["C", 0.6667, 0.6667, 0.4783], ["C", 0.8333, 0.0, 0.4783], ["C", 0.6667, 0.1667, 0.4783], ["C", 0.8333, 0.5, 0.4783], ["C", 0.0, 0.8333, 0.4783], ["C", 0.0, 0.3333, 0.4783], ["Si", 0.1667, 0.6667, 0.4367], ["Si", 0.3333, 0.0, 0.4367], ["Si", 0.1667, 0.1667, 0.4367], ["Si", 0.3333, 0.5, 0.4367], ["Si", 0.5, 0.8333, 0.4367], ["Si", 0.5, 0.3333, 0.4367], ["Si", 0.6667, 0.6667, 0.4367], ["Si", 0.8333, 0.0, 0.4367], ["Si", 0.6667, 0.1667, 0.4367], ["Si", 0.8333, 0.5, 0.4367], ["Si", 0.0, 0.8333, 0.4367], ["Si", 0.0, 0.3333, 0.4367], ["C", 1.0, 0.5, 0.423], ["C", 0.1667, 0.8333, 0.423], ["C", 0.0, 0.0, 0.423], ["C", 0.1667, 0.3333, 0.423], ["C", 0.3333, 0.6667, 0.423], ["C", 0.3333, 0.1667, 0.423], ["C", 0.5, 0.5, 0.423], ["C", 0.6667, 0.8333, 0.423], ["C", 0.5, 1.0, 0.423], ["C", 0.6667, 0.3333, 0.423], ["C", 0.8333, 0.6667, 0.423], ["C", 0.8333, 0.1667, 0.423], ["Si", 1.0, 0.5, 0.3814], ["Si", 0.1667, 0.8333, 0.3814], ["Si", 0.0, 0.0, 0.3814], ["Si", 0.1667, 0.3333, 0.3814], ["Si", 0.3333, 0.6667, 0.3814], ["Si", 0.3333, 0.1667, 0.3814], ["Si", 0.5, 0.5, 0.3814], ["Si", 0.6667, 0.8333, 0.3814], ["Si", 0.5, 1.0, 0.3814], ["Si", 0.6667, 0.3333, 0.3814], ["Si", 0.8333, 0.6667, 0.3814], ["Si", 0.8333, 0.1667, 0.3814], ["C", 0.1667, 0.6667, 0.3675], ["C", 0.3333, 0.0, 0.3675], ["C", 0.1667, 0.1667, 0.3675], ["C", 0.3333, 0.5, 0.3675], ["C", 0.5, 0.8333, 0.3675], ["C", 0.5, 0.3333, 0.3675], ["C", 0.6667, 0.6667, 0.3675], ["C", 0.8333, 0.0, 0.3675], ["C", 0.6667, 0.1667, 0.3675], ["C", 0.8333, 0.5, 0.3675], ["C", 0.0, 0.8333, 0.3675], ["C", 0.0, 0.3333, 0.3675], ["H", 0.1667, 0.6667, 0.3439], ["H", 0.3333, 0.0, 0.3439], ["H", 0.1667, 0.1667, 0.3439], ["H", 0.3333, 0.5, 0.3439], ["H", 0.5, 0.8333, 0.3439], ["H", 0.5, 0.3333, 0.3439], ["H", 0.6667, 0.6667, 0.3439], ["H", 0.8333, 0.0, 0.3439], ["H", 0.6667, 0.1667, 0.3439], ["H", 0.8333, 0.5, 0.3439], ["H", 0.0, 0.8333, 0.3439], ["H", 0.0, 0.3333, 0.3439], ["Si", 0.9992, 0.4984, 0.0007], ["Si", 0.1673, 0.8355, 0.0018], ["Si", 0.9985, 0.0006, 0.9998], ["Si", 0.1684, 0.3352, 0.9988], ["Si", 0.3348, 0.6676, 0.0013], ["Si", 0.328, 0.1669, 0.9986], ["Si", 0.5038, 0.5025, 0.9998], ["Si", 0.6678, 0.8348, 0.9986], ["Si", 0.4992, 0.9995, 0.9971], ["Si", 0.6667, 0.3317, 0.0007], ["Si", 0.8349, 0.6677, 0.0006], ["Si", 0.837, 0.1663, 0.9984], ["C", 0.1666, 0.6663, 0.0142], ["C", 0.3347, 0.002, 0.0131], ["C", 0.1655, 0.1683, 0.0141], ["C", 0.3368, 0.5021, 0.0131], ["C", 0.5001, 0.8348, 0.0131], ["C", 0.4991, 0.3333, 0.0131], ["C", 0.6685, 0.6683, 0.0138], ["C", 0.8318, 0.9996, 0.0138], ["C", 0.6668, 0.1648, 0.0124], ["C", 0.8339, 0.4997, 0.0142], ["C", 0.0001, 0.8332, 0.0139], ["C", 0.0009, 0.3342, 0.0135], ["Si", 0.1667, 0.6665, 0.0558], ["Si", 0.3341, 0.0009, 0.0549], ["Si", 0.1664, 0.1671, 0.055], ["Si", 0.3342, 0.5001, 0.0552], ["Si", 0.5003, 0.8341, 0.0549], ["Si", 0.4994, 0.3331, 0.055], ["Si", 0.667, 0.6673, 0.0553], ["Si", 0.833, 0.0001, 0.055], ["Si", 0.6665, 0.1658, 0.0546], ["Si", 0.8334, 0.4997, 0.0556], ["Si", 0.9998, 0.8336, 0.0555], ["Si", 0.9998, 0.3328, 0.0551], ["C", 0.1667, 0.5, 0.0691], ["C", 0.3333, 0.8333, 0.0691], ["C", 0.1667, 1.0, 0.0691], ["C", 0.3333, 0.3333, 0.0691], ["C", 0.5, 0.6667, 0.0691], ["C", 0.5, 0.1667, 0.0691], ["C", 0.6667, 0.5, 0.0691], ["C", 0.8333, 0.8333, 0.0691], ["C", 0.6667, 1.0, 0.0691], ["C", 0.8333, 0.3333, 0.0691], ["C", 0.0, 0.6667, 0.0691], ["C", 0.0, 0.1667, 0.0691], ["Si", 0.1667, 0.5, 0.1108], ["Si", 0.3333, 0.8333, 0.1108], ["Si", 0.1667, 1.0, 0.1108], ["Si", 0.3333, 0.3333, 0.1108], ["Si", 0.5, 0.6667, 0.1108], ["Si", 0.5, 0.1667, 0.1108], ["Si", 0.6667, 0.5, 0.1108], ["Si", 0.8333, 0.8333, 0.1108], ["Si", 0.6667, 1.0, 0.1108], ["Si", 0.8333, 0.3333, 0.1108], ["Si", 0.0, 0.6667, 0.1108], ["Si", 0.0, 0.1667, 0.1108], ["C", 0.1667, 0.6667, 0.1247], ["C", 0.3333, 0.0, 0.1247], ["C", 0.1667, 0.1667, 0.1247], ["C", 0.3333, 0.5, 0.1247], ["C", 0.5, 0.8333, 0.1247], ["C", 0.5, 0.3333, 0.1247], ["C", 0.6667, 0.6667, 0.1247], ["C", 0.8333, 0.0, 0.1247], ["C", 0.6667, 0.1667, 0.1247], ["C", 0.8333, 0.5, 0.1247], ["C", 0.0, 0.8333, 0.1247], ["C", 0.0, 0.3333, 0.1247], ["Si", 0.1667, 0.6667, 0.1662], ["Si", 0.3333, 0.0, 0.1662], ["Si", 0.1667, 0.1667, 0.1662], ["Si", 0.3333, 0.5, 0.1662], ["Si", 0.5, 0.8333, 0.1662], ["Si", 0.5, 0.3333, 0.1662], ["Si", 0.6667, 0.6667, 0.1662], ["Si", 0.8333, 0.0, 0.1662], ["Si", 0.6667, 0.1667, 0.1662], ["Si", 0.8333, 0.5, 0.1662], ["Si", 0.0, 0.8333, 0.1662], ["Si", 0.0, 0.3333, 0.1662], ["C", 1.0, 0.5, 0.1799], ["C", 0.1667, 0.8333, 0.1799], ["C", 0.0, 0.0, 0.1799], ["C", 0.1667, 0.3333, 0.1799], ["C", 0.3333, 0.6667, 0.1799], ["C", 0.3333, 0.1667, 0.1799], ["C", 0.5, 0.5, 0.1799], ["C", 0.6667, 0.8333, 0.1799], ["C", 0.5, 1.0, 0.1799], ["C", 0.6667, 0.3333, 0.1799], ["C", 0.8333, 0.6667, 0.1799], ["C", 0.8333, 0.1667, 0.1799], ["Si", 1.0, 0.5, 0.2216], ["Si", 0.1667, 0.8333, 0.2216], ["Si", 0.0, 0.0, 0.2216], ["Si", 0.1667, 0.3333, 0.2216], ["Si", 0.3333, 0.6667, 0.2216], ["Si", 0.3333, 0.1667, 0.2216], ["Si", 0.5, 0.5, 0.2216], ["Si", 0.6667, 0.8333, 0.2216], ["Si", 0.5, 1.0, 0.2216], ["Si", 0.6667, 0.3333, 0.2216], ["Si", 0.8333, 0.6667, 0.2216], ["Si", 0.8333, 0.1667, 0.2216], ["C", 0.1667, 0.6667, 0.2355], ["C", 0.3333, 0.0, 0.2355], ["C", 0.1667, 0.1667, 0.2355], ["C", 0.3333, 0.5, 0.2355], ["C", 0.5, 0.8333, 0.2355], ["C", 0.5, 0.3333, 0.2355], ["C", 0.6667, 0.6667, 0.2355], ["C", 0.8333, 0.0, 0.2355], ["C", 0.6667, 0.1667, 0.2355], ["C", 0.8333, 0.5, 0.2355], ["C", 0.0, 0.8333, 0.2355], ["C", 0.0, 0.3333, 0.2355], ["H", 0.1667, 0.6667, 0.259], ["H", 0.3333, 0.0, 0.259], ["H", 0.1667, 0.1667, 0.259], ["H", 0.3333, 0.5, 0.259], ["H", 0.5, 0.8333, 0.259], ["H", 0.5, 0.3333, 0.259], ["H", 0.6667, 0.6667, 0.259], ["H", 0.8333, 0.0, 0.259], ["H", 0.6667, 0.1667, 0.259], ["H", 0.8333, 0.5, 0.259], ["H", 0.0, 0.8333, 0.259], ["H", 0.0, 0.3333, 0.259], ["Ge", 0.5526, 0.1235, 0.8129], ["O", 0.8074, 0.6572, 0.6399], ["O", 0.0399, 0.2363, 0.691], ["O", 0.162, 0.834, 0.6397], ["O", 0.104, 0.9874, 0.9084], ["Ge", 0.8163, 0.4214, 0.7105], ["Y", 0.2931, 0.137, 0.8583], ["O", 0.1697, 0.8243, 0.9648], ["O", 0.3653, 0.7379, 0.864], ["O", 0.7944, 0.3156, 0.894], ["O", 0.8276, 0.6537, 0.9642], ["O", 0.0281, 0.7178, 0.7794], ["Y", 0.9152, 0.2674, 0.8617], ["O", 0.2194, 0.7313, 0.9146], ["O", 0.2586, 0.2643, 0.7252], ["O", 0.0478, 0.134, 0.7893], ["Y", 0.6298, 0.0628, 0.7378], ["O", 0.5359, 0.3744, 0.7565], ["O", 0.1428, 0.4408, 0.876], ["O", 0.61, 0.6497, 0.6877], ["O", 0.4073, 0.0386, 0.7495], ["O", 0.0424, 0.3737, 0.8155], ["O", 0.6578, 0.356, 0.6404], ["Y", 0.4705, 0.485, 0.7234], ["O", 0.7295, 0.5178, 0.8072], ["Y", 0.4951, 0.8018, 0.6698], ["O", 0.4953, 0.363, 0.685], ["O", 0.0813, 0.9628, 0.8439], ["O", 0.8473, 0.1694, 0.9629], ["O", 0.2815, 0.0489, 0.6913], ["O", 0.0293, 0.0223, 0.6406], ["Ge", 0.2962, 0.4214, 0.8817], ["Y", 0.3081, 0.1751, 0.7694], ["Y", 0.2335, 0.2037, 0.6703], ["O", 0.6932, 0.2377, 0.706], ["Ge", 0.7345, 0.7899, 0.7139], ["O", 0.6636, 0.2302, 0.7822], ["Y", 0.9295, 0.9355, 0.8785], ["O", 0.1742, 0.3455, 0.9637], ["O", 0.2683, 0.508, 0.7075], ["Ge", 0.9736, 0.8283, 0.761], ["O", 0.5045, 0.9881, 0.6404], ["Ge", 0.141, 0.3337, 0.7215], ["O", 0.4024, 0.1516, 0.813], ["O", 0.3139, 0.1599, 0.9631], ["Ge", 0.2336, 0.7763, 0.8757], ["O", 0.0095, 0.5135, 0.9634], ["O", 0.7008, 0.9405, 0.7047], ["Ge", 0.6913, 0.4109, 0.776], ["Ge", 0.6387, 0.5094, 0.6616], ["Ge", 0.1168, 0.322, 0.7873], ["O", 0.4958, 0.9961, 0.9609], ["Y", 0.5059, 0.7678, 0.7813], ["O", 0.6795, 0.4929, 0.9117], ["Y", 0.1154, 0.4635, 0.6644], ["O", 0.493, 0.9395, 0.8071], ["O", 0.8216, 0.7245, 0.7393], ["O", 0.1529, 0.7672, 0.716], ["O", 0.5251, 0.1714, 0.9138], ["O", 0.6613, 0.15, 0.8438], ["Ge", 0.1614, 0.6659, 0.9502], ["O", 0.3196, 0.6661, 0.9636], ["Y", 0.9584, 0.7358, 0.8266], ["Y", 0.5868, 0.5451, 0.8447], ["Y", 0.6979, 0.1106, 0.927], ["O", 0.0478, 0.3487, 0.7526], ["Y", 0.8619, 0.0359, 0.6667], ["O", 0.5238, 0.5122, 0.9626], ["O", 0.8835, 0.8509, 0.793], ["O", 0.7974, 0.7195, 0.8583], ["O", 0.5045, 0.5099, 0.6378], ["O", 0.7869, 0.5402, 0.6893], ["Y", 0.3046, 0.0137, 0.93], ["O", 0.9952, 0.5266, 0.6387], ["O", 0.6731, 0.3451, 0.9643], ["O", 0.9941, 0.9951, 0.965], ["O", 0.8344, 0.4637, 0.7494], ["O", 0.2978, 0.3812, 0.7815], ["O", 0.6145, 0.9082, 0.9007], ["O", 0.4628, 0.5666, 0.8932], ["Y", 0.5107, 0.1557, 0.6693], ["O", 0.1821, 0.3353, 0.6383], ["Y", 0.2567, 0.57, 0.8303], ["O", 0.3331, 0.4056, 0.8438], ["Ge", 0.8667, 0.0056, 0.7993], ["O", 0.9143, 0.1281, 0.8969], ["O", 0.9976, 0.477, 0.705], ["Y", 0.9995, 0.7559, 0.6722], ["O", 0.8987, 0.8736, 0.6916], ["O", 0.5725, 0.7134, 0.74], ["O", 0.5261, 0.7, 0.8237], ["O", 0.7367, 0.9918, 0.7736], ["O", 0.833, 0.0232, 0.8365], ["Ge", 0.298, 0.9447, 0.7188], ["Y", 0.503, 0.7215, 0.9288], ["O", 0.5429, 0.3321, 0.8626], ["Y", 0.5847, 0.9074, 0.8524], ["O", 0.3229, 0.9636, 0.8778], ["Ge", 0.6352, 0.3263, 0.8935], ["O", 0.0972, 0.6713, 0.8507], ["O", 0.6763, 0.8558, 0.64], ["O", 0.6543, 0.8266, 0.9632], ["O", 0.1265, 0.9798, 0.7487], ["O", 0.3197, 0.6534, 0.6407], ["O", 0.3556, 0.171, 0.6372], ["Ge", 0.6764, 0.4998, 0.9494], ["O", 0.2568, 0.2573, 0.897], ["Y", 0.0781, 0.1647, 0.9338], ["Y", 0.0992, 0.5985, 0.7508], ["O", 0.8479, 0.1947, 0.64], ["O", 0.27, 0.6388, 0.7821], ["O", 0.4546, 0.9427, 0.7017]]}, "structure_after_r2scan": {"lattice_angstrom": [[9.228, 5.328, 0.0], [-9.228, 5.328, 0.0], [0.0, 0.0, 45.451]], "sites_fractional": [["Si", 0.9983, 0.5069, 0.6031], ["Si", 0.1665, 0.8341, 0.6042], ["Si", 0.0065, 0.004, 0.6038], ["Si", 0.1705, 0.3325, 0.6022], ["Si", 0.3281, 0.6624, 0.6036], ["Si", 0.3384, 0.1669, 0.6014], ["Si", 0.5, 0.5022, 0.6016], ["Si", 0.669, 0.8372, 0.6031], ["Si", 0.4999, 0.9961, 0.6037], ["Si", 0.6652, 0.3378, 0.6034], ["Si", 0.8274, 0.6653, 0.6031], ["Si", 0.8371, 0.1748, 0.6045], ["C", 0.1668, 0.6689, 0.5893], ["C", 0.3347, 0.9982, 0.5893], ["C", 0.1702, 0.1669, 0.5887], ["C", 0.3332, 0.5006, 0.5889], ["C", 0.4986, 0.8303, 0.5899], ["C", 0.5012, 0.3361, 0.5882], ["C", 0.6665, 0.6702, 0.5888], ["C", 0.8372, 0.0052, 0.5904], ["C", 0.6662, 0.1686, 0.5909], ["C", 0.831, 0.5013, 0.5891], ["C", 0.998, 0.8329, 0.5904], ["C", 0.0034, 0.3388, 0.59], ["Si", 0.1669, 0.6672, 0.5478], ["Si", 0.3335, 0.999, 0.5478], ["Si", 0.1671, 0.1665, 0.5474], ["Si", 0.3332, 0.5002, 0.5474], ["Si", 0.4992, 0.8323, 0.5479], ["Si", 0.5004, 0.3337, 0.5472], ["Si", 0.6669, 0.6676, 0.5474], ["Si", 0.8343, 0.001, 0.5482], ["Si", 0.6664, 0.1671, 0.5483], ["Si", 0.8327, 0.5, 0.5476], ["Si", 0.9992, 0.833, 0.5482], ["Si", 0.0006, 0.3345, 0.548], ["C", 0.1667, 0.5, 0.5338], ["C", 0.3333, 0.8333, 0.5338], ["C", 0.1667, 1.0, 0.5338], ["C", 0.3333, 0.3333, 0.5338], ["C", 0.5, 0.6667, 0.5338], ["C", 0.5, 0.1667, 0.5338], ["C", 0.6667, 0.5, 0.5338], ["C", 0.8333, 0.8333, 0.5338], ["C", 0.6667, 1.0, 0.5338], ["C", 0.8333, 0.3333, 0.5338], ["C", 0.0, 0.6667, 0.5338], ["C", 0.0, 0.1667, 0.5338], ["Si", 0.1667, 0.5, 0.4921], ["Si", 0.3333, 0.8333, 0.4921], ["Si", 0.1667, 1.0, 0.4921], ["Si", 0.3333, 0.3333, 0.4921], ["Si", 0.5, 0.6667, 0.4921], ["Si", 0.5, 0.1667, 0.4921], ["Si", 0.6667, 0.5, 0.4921], ["Si", 0.8333, 0.8333, 0.4921], ["Si", 0.6667, 1.0, 0.4921], ["Si", 0.8333, 0.3333, 0.4921], ["Si", 0.0, 0.6667, 0.4921], ["Si", 0.0, 0.1667, 0.4921], ["C", 0.1667, 0.6667, 0.4783], ["C", 0.3333, 0.0, 0.4783], ["C", 0.1667, 0.1667, 0.4783], ["C", 0.3333, 0.5, 0.4783], ["C", 0.5, 0.8333, 0.4783], ["C", 0.5, 0.3333, 0.4783], ["C", 0.6667, 0.6667, 0.4783], ["C", 0.8333, 0.0, 0.4783], ["C", 0.6667, 0.1667, 0.4783], ["C", 0.8333, 0.5, 0.4783], ["C", 0.0, 0.8333, 0.4783], ["C", 0.0, 0.3333, 0.4783], ["Si", 0.1667, 0.6667, 0.4367], ["Si", 0.3333, 0.0, 0.4367], ["Si", 0.1667, 0.1667, 0.4367], ["Si", 0.3333, 0.5, 0.4367], ["Si", 0.5, 0.8333, 0.4367], ["Si", 0.5, 0.3333, 0.4367], ["Si", 0.6667, 0.6667, 0.4367], ["Si", 0.8333, 0.0, 0.4367], ["Si", 0.6667, 0.1667, 0.4367], ["Si", 0.8333, 0.5, 0.4367], ["Si", 0.0, 0.8333, 0.4367], ["Si", 0.0, 0.3333, 0.4367], ["C", 1.0, 0.5, 0.423], ["C", 0.1667, 0.8333, 0.423], ["C", 0.0, 0.0, 0.423], ["C", 0.1667, 0.3333, 0.423], ["C", 0.3333, 0.6667, 0.423], ["C", 0.3333, 0.1667, 0.423], ["C", 0.5, 0.5, 0.423], ["C", 0.6667, 0.8333, 0.423], ["C", 0.5, 1.0, 0.423], ["C", 0.6667, 0.3333, 0.423], ["C", 0.8333, 0.6667, 0.423], ["C", 0.8333, 0.1667, 0.423], ["Si", 1.0, 0.5, 0.3814], ["Si", 0.1667, 0.8333, 0.3814], ["Si", 0.0, 0.0, 0.3814], ["Si", 0.1667, 0.3333, 0.3814], ["Si", 0.3333, 0.6667, 0.3814], ["Si", 0.3333, 0.1667, 0.3814], ["Si", 0.5, 0.5, 0.3814], ["Si", 0.6667, 0.8333, 0.3814], ["Si", 0.5, 1.0, 0.3814], ["Si", 0.6667, 0.3333, 0.3814], ["Si", 0.8333, 0.6667, 0.3814], ["Si", 0.8333, 0.1667, 0.3814], ["C", 0.1667, 0.6667, 0.3675], ["C", 0.3333, 0.0, 0.3675], ["C", 0.1667, 0.1667, 0.3675], ["C", 0.3333, 0.5, 0.3675], ["C", 0.5, 0.8333, 0.3675], ["C", 0.5, 0.3333, 0.3675], ["C", 0.6667, 0.6667, 0.3675], ["C", 0.8333, 0.0, 0.3675], ["C", 0.6667, 0.1667, 0.3675], ["C", 0.8333, 0.5, 0.3675], ["C", 0.0, 0.8333, 0.3675], ["C", 0.0, 0.3333, 0.3675], ["H", 0.1667, 0.6667, 0.3439], ["H", 0.3333, 0.0, 0.3439], ["H", 0.1667, 0.1667, 0.3439], ["H", 0.3333, 0.5, 0.3439], ["H", 0.5, 0.8333, 0.3439], ["H", 0.5, 0.3333, 0.3439], ["H", 0.6667, 0.6667, 0.3439], ["H", 0.8333, 0.0, 0.3439], ["H", 0.6667, 0.1667, 0.3439], ["H", 0.8333, 0.5, 0.3439], ["H", 0.0, 0.8333, 0.3439], ["H", 0.0, 0.3333, 0.3439], ["Si", 0.9973, 0.496, 0.001], ["Si", 0.1658, 0.8329, 0.002], ["Si", 0.9968, 0.9974, 0.9998], ["Si", 0.167, 0.3329, 0.9986], ["Si", 0.3336, 0.6655, 0.0015], ["Si", 0.3264, 0.1639, 0.9985], ["Si", 0.5022, 0.5, 0.9998], ["Si", 0.6662, 0.8329, 0.9987], ["Si", 0.4981, 0.9973, 0.9978], ["Si", 0.6651, 0.3288, 0.0012], ["Si", 0.8327, 0.6651, 0.0004], ["Si", 0.836, 0.1645, 0.9988], ["C", 0.1656, 0.6645, 0.0142], ["C", 0.3332, 1.0, 0.0131], ["C", 0.1642, 0.166, 0.0138], ["C", 0.3354, 0.4998, 0.013], ["C", 0.499, 0.8327, 0.0132], ["C", 0.4974, 0.3309, 0.013], ["C", 0.667, 0.6666, 0.0136], ["C", 0.8309, 0.9975, 0.0137], ["C", 0.6661, 0.163, 0.0126], ["C", 0.8322, 0.4977, 0.0141], ["C", 0.9988, 0.8307, 0.0138], ["C", 0.0002, 0.3324, 0.0134], ["Si", 0.1665, 0.6661, 0.0559], ["Si", 0.3336, 0.0004, 0.055], ["Si", 0.1661, 0.1666, 0.055], ["Si", 0.3341, 0.4997, 0.0552], ["Si", 0.5002, 0.8336, 0.055], ["Si", 0.4988, 0.3327, 0.055], ["Si", 0.6667, 0.667, 0.0552], ["Si", 0.8327, 0.9996, 0.055], ["Si", 0.6664, 0.1654, 0.0548], ["Si", 0.8332, 0.4994, 0.0556], ["Si", 0.9994, 0.8329, 0.0555], ["Si", 0.9997, 0.3325, 0.0551], ["C", 0.1667, 0.5, 0.0691], ["C", 0.3333, 0.8333, 0.0691], ["C", 0.1667, 1.0, 0.0691], ["C", 0.3333, 0.3333, 0.0691], ["C", 0.5, 0.6667, 0.0691], ["C", 0.5, 0.1667, 0.0691], ["C", 0.6667, 0.5, 0.0691], ["C", 0.8333, 0.8333, 0.0691], ["C", 0.6667, 1.0, 0.0691], ["C", 0.8333, 0.3333, 0.0691], ["C", 0.0, 0.6667, 0.0691], ["C", 0.0, 0.1667, 0.0691], ["Si", 0.1667, 0.5, 0.1108], ["Si", 0.3333, 0.8333, 0.1108], ["Si", 0.1667, 1.0, 0.1108], ["Si", 0.3333, 0.3333, 0.1108], ["Si", 0.5, 0.6667, 0.1108], ["Si", 0.5, 0.1667, 0.1108], ["Si", 0.6667, 0.5, 0.1108], ["Si", 0.8333, 0.8333, 0.1108], ["Si", 0.6667, 1.0, 0.1108], ["Si", 0.8333, 0.3333, 0.1108], ["Si", 0.0, 0.6667, 0.1108], ["Si", 0.0, 0.1667, 0.1108], ["C", 0.1667, 0.6667, 0.1247], ["C", 0.3333, 0.0, 0.1247], ["C", 0.1667, 0.1667, 0.1247], ["C", 0.3333, 0.5, 0.1247], ["C", 0.5, 0.8333, 0.1247], ["C", 0.5, 0.3333, 0.1247], ["C", 0.6667, 0.6667, 0.1247], ["C", 0.8333, 0.0, 0.1247], ["C", 0.6667, 0.1667, 0.1247], ["C", 0.8333, 0.5, 0.1247], ["C", 0.0, 0.8333, 0.1247], ["C", 0.0, 0.3333, 0.1247], ["Si", 0.1667, 0.6667, 0.1662], ["Si", 0.3333, 0.0, 0.1662], ["Si", 0.1667, 0.1667, 0.1662], ["Si", 0.3333, 0.5, 0.1662], ["Si", 0.5, 0.8333, 0.1662], ["Si", 0.5, 0.3333, 0.1662], ["Si", 0.6667, 0.6667, 0.1662], ["Si", 0.8333, 0.0, 0.1662], ["Si", 0.6667, 0.1667, 0.1662], ["Si", 0.8333, 0.5, 0.1662], ["Si", 0.0, 0.8333, 0.1662], ["Si", 0.0, 0.3333, 0.1662], ["C", 1.0, 0.5, 0.1799], ["C", 0.1667, 0.8333, 0.1799], ["C", 0.0, 0.0, 0.1799], ["C", 0.1667, 0.3333, 0.1799], ["C", 0.3333, 0.6667, 0.1799], ["C", 0.3333, 0.1667, 0.1799], ["C", 0.5, 0.5, 0.1799], ["C", 0.6667, 0.8333, 0.1799], ["C", 0.5, 1.0, 0.1799], ["C", 0.6667, 0.3333, 0.1799], ["C", 0.8333, 0.6667, 0.1799], ["C", 0.8333, 0.1667, 0.1799], ["Si", 1.0, 0.5, 0.2216], ["Si", 0.1667, 0.8333, 0.2216], ["Si", 0.0, 0.0, 0.2216], ["Si", 0.1667, 0.3333, 0.2216], ["Si", 0.3333, 0.6667, 0.2216], ["Si", 0.3333, 0.1667, 0.2216], ["Si", 0.5, 0.5, 0.2216], ["Si", 0.6667, 0.8333, 0.2216], ["Si", 0.5, 1.0, 0.2216], ["Si", 0.6667, 0.3333, 0.2216], ["Si", 0.8333, 0.6667, 0.2216], ["Si", 0.8333, 0.1667, 0.2216], ["C", 0.1667, 0.6667, 0.2355], ["C", 0.3333, 0.0, 0.2355], ["C", 0.1667, 0.1667, 0.2355], ["C", 0.3333, 0.5, 0.2355], ["C", 0.5, 0.8333, 0.2355], ["C", 0.5, 0.3333, 0.2355], ["C", 0.6667, 0.6667, 0.2355], ["C", 0.8333, 0.0, 0.2355], ["C", 0.6667, 0.1667, 0.2355], ["C", 0.8333, 0.5, 0.2355], ["C", 0.0, 0.8333, 0.2355], ["C", 0.0, 0.3333, 0.2355], ["H", 0.1667, 0.6667, 0.259], ["H", 0.3333, 0.0, 0.259], ["H", 0.1667, 0.1667, 0.259], ["H", 0.3333, 0.5, 0.259], ["H", 0.5, 0.8333, 0.259], ["H", 0.5, 0.3333, 0.259], ["H", 0.6667, 0.6667, 0.259], ["H", 0.8333, 0.0, 0.259], ["H", 0.6667, 0.1667, 0.259], ["H", 0.8333, 0.5, 0.259], ["H", 0.0, 0.8333, 0.259], ["H", 0.0, 0.3333, 0.259], ["Ge", 0.5455, 0.1032, 0.8133], ["O", 0.8049, 0.6504, 0.6399], ["O", 0.0348, 0.2227, 0.6912], ["O", 0.1584, 0.8324, 0.6398], ["O", 0.1057, 0.9735, 0.9082], ["Ge", 0.8092, 0.4078, 0.7106], ["Y", 0.2891, 0.1186, 0.859], ["O", 0.1688, 0.8193, 0.9648], ["O", 0.356, 0.7161, 0.8643], ["O", 0.7908, 0.2954, 0.8945], ["O", 0.823, 0.6487, 0.9638], ["O", 0.021, 0.7016, 0.7792], ["Y", 0.909, 0.2445, 0.8626], ["O", 0.2122, 0.7188, 0.9147], ["O", 0.254, 0.2515, 0.7258], ["O", 0.0324, 0.1138, 0.7892], ["Y", 0.6249, 0.0478, 0.7377], ["O", 0.5282, 0.3594, 0.7571], ["O", 0.139, 0.4166, 0.8763], ["O", 0.608, 0.6384, 0.6874], ["O", 0.4008, 0.0212, 0.7494], ["O", 0.0347, 0.3541, 0.8164], ["O", 0.6544, 0.3495, 0.6402], ["Y", 0.4668, 0.4719, 0.7231], ["O", 0.7242, 0.4987, 0.8075], ["Y", 0.4914, 0.7904, 0.6688], ["O", 0.4895, 0.3534, 0.6844], ["O", 0.0756, 0.945, 0.8444], ["O", 0.8454, 0.165, 0.9631], ["O", 0.2826, 0.0407, 0.6916], ["O", 0.0255, 0.0184, 0.6401], ["Ge", 0.296, 0.4038, 0.8821], ["Y", 0.3008, 0.1572, 0.7696], ["Y", 0.2262, 0.1897, 0.67], ["O", 0.6856, 0.2241, 0.7061], ["Ge", 0.7308, 0.778, 0.7136], ["O", 0.6563, 0.2118, 0.7827], ["Y", 0.9253, 0.9148, 0.8798], ["O", 0.1735, 0.3406, 0.9633], ["O", 0.2616, 0.4941, 0.708], ["Ge", 0.9648, 0.8116, 0.7613], ["O", 0.5018, 0.9826, 0.6401], ["Ge", 0.1355, 0.3192, 0.7218], ["O", 0.3969, 0.1339, 0.8132], ["O", 0.3101, 0.1537, 0.9628], ["Ge", 0.2278, 0.7601, 0.8759], ["O", 0.0063, 0.5101, 0.9637], ["O", 0.7004, 0.9307, 0.7049], ["Ge", 0.6831, 0.3915, 0.7763], ["Ge", 0.6345, 0.5009, 0.6613], ["Ge", 0.1053, 0.3019, 0.7876], ["O", 0.4936, 0.9929, 0.9616], ["Y", 0.4965, 0.748, 0.7815], ["O", 0.6815, 0.4803, 0.9119], ["Y", 0.1082, 0.4497, 0.6644], ["O", 0.4834, 0.9185, 0.8076], ["O", 0.8146, 0.7097, 0.7391], ["O", 0.15, 0.7535, 0.7158], ["O", 0.5234, 0.157, 0.9141], ["O", 0.654, 0.1287, 0.8442], ["Ge", 0.1587, 0.66, 0.9506], ["O", 0.3183, 0.6625, 0.9637], ["Y", 0.9527, 0.7184, 0.8269], ["Y", 0.5827, 0.5262, 0.8447], ["Y", 0.6903, 0.0893, 0.9287], ["O", 0.0403, 0.3321, 0.7527], ["Y", 0.8573, 0.025, 0.6664], ["O", 0.522, 0.5077, 0.9621], ["O", 0.8722, 0.8301, 0.7934], ["O", 0.7919, 0.7009, 0.8583], ["O", 0.5043, 0.5079, 0.6375], ["O", 0.7804, 0.5262, 0.6891], ["Y", 0.3056, 0.0051, 0.9308], ["O", 0.995, 0.5232, 0.6391], ["O", 0.6689, 0.3378, 0.9646], ["O", 0.9916, 0.9878, 0.9649], ["O", 0.8259, 0.4469, 0.7495], ["O", 0.286, 0.3587, 0.7827], ["O", 0.6067, 0.8882, 0.9014], ["O", 0.4615, 0.5524, 0.8928], ["Y", 0.5072, 0.1484, 0.6689], ["O", 0.1806, 0.3284, 0.6384], ["Y", 0.2511, 0.5475, 0.8309], ["O", 0.3299, 0.3844, 0.8442], ["Ge", 0.8543, 0.9842, 0.7997], ["O", 0.9134, 0.1077, 0.897], ["O", 0.9905, 0.4635, 0.7051], ["Y", 0.9951, 0.7399, 0.6718], ["O", 0.8952, 0.8604, 0.6912], ["O", 0.5653, 0.7, 0.7394], ["O", 0.5162, 0.6784, 0.8238], ["O", 0.7249, 0.9713, 0.774], ["O", 0.8223, 0.9997, 0.837], ["Ge", 0.2961, 0.9303, 0.718], ["Y", 0.4994, 0.7013, 0.93], ["O", 0.5425, 0.3164, 0.8632], ["Y", 0.5757, 0.8865, 0.8534], ["O", 0.3237, 0.9477, 0.8773], ["Ge", 0.6349, 0.3114, 0.894], ["O", 0.0902, 0.6539, 0.8513], ["O", 0.6733, 0.8496, 0.6395], ["O", 0.6515, 0.8255, 0.9629], ["O", 0.1165, 0.9646, 0.7494], ["O", 0.3145, 0.6461, 0.6404], ["O", 0.3523, 0.1651, 0.6371], ["Ge", 0.6745, 0.4917, 0.9495], ["O", 0.2617, 0.2427, 0.898], ["Y", 0.0815, 0.1566, 0.9344], ["Y", 0.0931, 0.584, 0.7508], ["O", 0.8487, 0.1897, 0.6402], ["O", 0.2599, 0.617, 0.7825], ["O", 0.4514, 0.927, 0.7016]]}, "definitions": "The barrier for holes is the channel's valence edge less the insulator's, and that for electrons is the insulator's conduction edge less the channel's. By our own rule, the glass's valence edge passes over one filled level for every 20 anions, which in oxides usually puts it 0.2 to 0.7 eV under the highest, and with nitrogen can put it further. Its conduction edge passes over up to as many empty levels that are spread over fewer than ten atoms.", "run_times": ["r²SCAN and HSE06 on the channel's crystal (8 atoms): 8 s on 16 vCPUs (Intel Xeon).", "melt, quench and vibrations of the glass with PET-MAD, 6 runs (108 atoms): 858 to 2,234 s each on 4 vCPUs (AMD EPYC, Intel Xeon).", "r²SCAN relaxation of the glass in the DFT code, 6 runs (108 atoms): 226 to 385 s each on 16 vCPUs (AMD EPYC, Intel Xeon).", "levels of the glass in the DFT code, once with HSE06 and twice with dielectric-dependent PBE0, 6 runs (108 atoms): 315 to 548 s each on 16 vCPUs (AMD EPYC).", "melt and quench of the insulator on the channel with PET-MAD, 10 runs (280 atoms): 700 to 2,148 s each on 16 vCPUs (AMD EPYC, Intel Xeon).", "r²SCAN relaxation of the stack in the DFT code, 10 runs (376 atoms): 176 to 709 s each on 16 vCPUs (AMD EPYC, Intel Xeon)."]}